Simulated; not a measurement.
{"formula": "CaPd2Au10", "space_group": "Fmmm", "property": "Bader charges", "method": {"name": "r²SCAN, with Bader's analysis of the density", "program": "our DFT code", "known_error": "In our tests on over 100 crystals, our DFT code's and VASP's mean charges of an element differed by 0.01 e in the median, and by about 0.3 e at most, in perchlorates, where our DFT code's match a calculation with all the electrons."}, "notes": ["Sites are numbered by element in the order of the structure's list, and are given only where an element's atoms differ by 0.05 e or more.", "A Bader charge is not an oxidation state: in a salt it's usually smaller, and in an alloy it also counts how the atoms share the space.", "Our own script averages the atoms' charges, and gives any maximum of the density on a bond between two like atoms of a non-metal or metalloid to those atoms.", "Electrons between the atoms, as in an electride, count as an atom's unless the density has a maximum there.", "The values leave out spin–orbit coupling."], "values": {"mean_charges_e": {"Ca": 1.54, "Pd": -0.01, "Au": -0.15}, "charges_of_unlike_sites_e": {"Au1": -0.1, "Au2": -0.18, "Au3": -0.15}, "mean_basin_volumes_Å3": {"Ca": 14.0, "Pd": 15.8, "Au": 19.7}}, "structure": {"cell": {"a": 5.685, "b": 12.989, "c": 13.167}, "sites": [["Ca", "4a", 0, 0, 0], ["Pd", "8e", 0.25, 0.25, 0], ["Au", "8d", 0.25, 0, 0.25], ["Au", "16m", 0, 0.1097, 0.3928], ["Au", "16m", 0, 0.1736, 0.1671]], "relaxed_in": "r²SCAN", "starting_structure": "a calculated one from the Alexandria database"}, "ground_state": {"method": "r²SCAN", "program": "our DFT code", "energy_above_hull_meV_per_atom": 35, "magnetic_order": "none"}, "run_times": {"this_property": ["Our DFT code, r²SCAN single point with Bader charges (13 atoms, 360 k-points): 15 s on 16 vCPUs (AMD EPYC)."]}}